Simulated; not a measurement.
{"formula": "YCuSnTe3", "space_group": "Pnma", "property": "band gap", "method": {"name": "HSE06, without phonons or spin–orbit coupling, but for the values that name the coupling", "program": "dft", "known_error": "In our tests on 80 compounds of Cu or Ag, HSE06 missed the measured gap by 0.35 eV on average, and was usually too narrow."}, "notes": ["The change that spin–orbit coupling makes to the gap is from HSE06 made self-consistent with it.", "HSE06's band edges weren't searched for again with the coupling, so its gap with that may really be narrower.", "Coordinates of k are in the reciprocal axes of the conventional cell."], "caution": "The crystal's structure or ground state is in some doubt; see the notes after the results.", "structure": {"cell": {"a": 11.144, "b": 4.245, "c": 14.332}, "sites": [["Y", "4c", 0.0266, 0.25, 0.2397], ["Cu", "4c", 0.2395, 0.25, 0.7244], ["Sn", "4c", 0.292, 0.25, 0.0022], ["Te", "4c", 0.0469, 0.25, 0.6119], ["Te", "4c", 0.2695, 0.25, 0.336], ["Te", "4c", 0.4059, 0.25, 0.5992]], "relaxed_in": "r²SCAN+rVV10", "starting_structure": "a calculated one from the Open Quantum Materials Database"}, "values": {"band_gap_eV": 1.24, "gap_type": "indirect", "valence_top_at": "Γ", "conduction_bottom_at": "zone-boundary point k = (0, 0.5, 0.5)", "least_direct_gap_eV": 1.63, "least_direct_gap_at": "Γ", "band_gap_with_spin_orbit_eV": 1.02, "least_direct_gap_with_spin_orbit_eV": 1.43}, "ground_state": {"method": "r²SCAN+rVV10", "program": "dft", "energy_above_hull_meV_per_atom": 46, "band_gap_eV": 0.8, "band_gap_with_spin_orbit_eV": 0.65, "magnetic_order": "none"}, "notes_on_the_results": {"notes": ["The remaining notes are on the crystal's structure and ground state.", "The ground state's band edges weren't searched for again with spin–orbit coupling, so its gap with that may be too wide."]}, "run_times": {"this_property": ["HSE06 single point with band energies (24 atoms, 12 k-points, bands at 8 k-points): 1.7 min on 32 vCPUs (Intel Xeon).", "HSE06 single point with band energies (24 atoms, 6 k-points, bands at 1 k-point): 37 s on 16 vCPUs (Intel Xeon).", "HSE06 single point (24 atoms, 12 k-points): 53 s on 32 vCPUs (Intel Xeon).", "HSE06+SOC single point with band energies (24 atoms, 6 k-points, bands at 1 k-point): 2.7 min on 32 vCPUs (Intel Xeon).", "Together these used 3.0 vCPU-hours."]}}